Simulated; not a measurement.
{"formula": "CaTe", "space_group": "Fm-3m", "property": "the elastic constants, and the bulk, shear and Young's moduli", "method": {"name": "small strains, starting from the crystal as relaxed in AM05", "program": "VASP 6.6.1", "run_in": "AM05", "as_run": ["VASP strained the relaxed crystal, in AM05."], "in_general": "The cell is strained slightly along each independent direction, its atoms are relaxed, and the elastic constants are read from the stresses, in the ground state's own method and magnetic order. The moduli are Hill's means for a dense polycrystal at 0 K. They say how a perfect crystal gives at first, and nothing of when it yields or breaks. Our DFT code, VASP or ABINIT gives the forces and stresses, and our own scripts fit the constants to them. Outside our DFT code they also relax the atoms, and they correct VASP's stress for its cutoff."}, "notes": ["VASP strained the relaxed crystal, in AM05."], "values": {"bulk_modulus_in_GPa": 38, "shear_modulus_in_GPa": 24, "Young's_modulus_in_GPa": 60}, "structure": {"cell": {"a": 6.325}, "sites": [["Ca", "4a", 0, 0, 0], ["Te", "4b", 0.5, 0.5, 0.5]], "relaxed_in": "AM05", "starting_structure": "a measured one from the Crystallography Open Database"}, "notes_on_the_results": {"notes": ["Elastic constants in GPa (atoms relaxed under strains of about 1%): C₁₁ = 86.8, C₁₂ = 13.6, C₄₄ = 18.6.", "A polycrystal, by Hill's mean: bulk modulus 38.0 GPa, shear modulus 24.5 GPa, Young's modulus 60.4 GPa, Poisson's ratio 0.24."]}, "run_times": {"this_calculation": ["The learned potential PET-OMat, finite-difference Hessian to precondition DFT's relaxation, 2 runs (2 atoms): 1 s each on 4 vCPUs (AMD EPYC).", "VASP, AM05 relaxation in a fixed cell for the elastic constants, 2 runs (2 atoms, 7×7×7 k-mesh, 1 step): 12 to 20 s each on 16 vCPUs (AMD EPYC).", "Together these used 8.7 vCPU-minutes."]}}